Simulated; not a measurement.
{"formula": "MgZr(SO4)3", "space_group": "R3c", "property": "infrared spectrum", "method": {"name": "r²SCAN, from the harmonic vibrations at Γ and the Born charges", "program": "dft", "known_error": "In our tests of r²SCAN on 200 measured infrared and Raman lines of 41 crystals, half of the frequencies were within 1.6% and nine in ten within 7%, soft ones worst, but no intensity was compared with a measurement."}, "notes": ["By symmetry, the optical modes are 16A1 + 33E, seen in both Raman and infrared spectra; and 17A2, seen in neither.", "Only a few kinds of bond are examined in naming a mode's motion, so it may also stretch others.", "The lines are at their harmonic, transverse frequencies, and a negative one is imaginary. Stability away from Γ wasn't calculated. Intensities are areas, averaged over directions and for a mole of the formula as it's written. A relative one has the largest as 100, and is null where symmetry forbids the line. Brackets give the direction of the field that is absorbed. Only the main shares of the kinetic energy are given.", "The remaining notes are on the crystal's structure and ground state.", "The gap in r²SCAN is typically 20 to 30% too narrow, by our tests."], "caution": "Some of these results are doubtful; see the notes after them.", "structure": {"cell": {"a": 8.748, "c": 22.494}, "sites": [["Mg", "6a", 0, 0, -0.001], ["Zr", "6a", 0, 0, 0.2116], ["S", "18b", 0.0112, 0.2922, 0.1026], ["O", "18b", 0.0264, 0.2077, 0.7625], ["O", "18b", 0.0325, 0.2071, 0.0507], ["O", "18b", 0.1548, 0.4639, 0.8232], ["O", "18b", 0.1613, 0.4651, 0.1124]], "relaxed_in": "r²SCAN", "starting_structure": "a calculated one from the Materials Project"}, "values": {"infrared_active_lines": 49, "strongest_line_cm-1": 956, "its_intensity_km_per_mol": 5104, "total_intensity_km_per_mol": 16794, "highest_polar_longitudinal_frequency_cm-1": 1341, "lines": [{"frequency_cm-1": -26, "symmetry": "A2", "relative_intensity": null, "raman_active": false, "kinetic_energy": "O 99%", "motion": "turns SO₄ groups"}, {"frequency_cm-1": 24, "symmetry": "E (⊥ c)", "relative_intensity": 0, "raman_active": true, "kinetic_energy": "O 93%", "motion": "turns SO₄ groups"}, {"frequency_cm-1": 79, "symmetry": "E (⊥ c)", "relative_intensity": 0, "raman_active": true, "kinetic_energy": "O 88%", "motion": "turns SO₄ groups"}, {"frequency_cm-1": 100, "symmetry": "A1 (∥ c)", "relative_intensity": 0, "raman_active": true, "kinetic_energy": "O 88%", "motion": "turns SO₄ groups"}, {"frequency_cm-1": 100, "symmetry": "E (⊥ c)", "relative_intensity": 0, "raman_active": true, "kinetic_energy": "O 91%", "motion": "turns SO₄ groups"}, {"frequency_cm-1": 112, "symmetry": "E (⊥ c)", "relative_intensity": 0, "raman_active": true, "kinetic_energy": "O 68%, S 26%", "motion": "shifts SO₄ groups"}, {"frequency_cm-1": 116, "symmetry": "A1 (∥ c)", "relative_intensity": 0, "raman_active": true, "kinetic_energy": "O 95%", "motion": "turns SO₄ groups"}, {"frequency_cm-1": 121, "symmetry": "A2", "relative_intensity": null, "raman_active": false, "kinetic_energy": "O 64%, S 21%", "motion": "shifts SO₄ groups"}, {"frequency_cm-1": 131, "symmetry": "A1 (∥ c)", "relative_intensity": 0, "raman_active": true, "kinetic_energy": "O 58%, S 23%, Zr 19%", "motion": "shifts SO₄ groups"}, {"frequency_cm-1": 133, "symmetry": "A2", "relative_intensity": null, "raman_active": false, "kinetic_energy": "O 80%, S 16%"}, {"frequency_cm-1": 135, "symmetry": "E (⊥ c)", "relative_intensity": 1, "raman_active": true, "kinetic_energy": "O 46%, Zr 33%, S 19%"}, {"frequency_cm-1": 144, "symmetry": "A1 (∥ c)", "relative_intensity": 0, "raman_active": true, "kinetic_energy": "O 58%, S 28%", "motion": "shifts SO₄ groups"}, {"frequency_cm-1": 146, "symmetry": "E (⊥ c)", "relative_intensity": 0, "raman_active": true, "kinetic_energy": "O 73%, S 16%"}, {"frequency_cm-1": 160, "symmetry": "E (⊥ c)", "relative_intensity": 0, "raman_active": true, "kinetic_energy": "O 87%", "motion": "turns SO₄ groups"}, {"frequency_cm-1": 169, "symmetry": "E (⊥ c)", "relative_intensity": 0, "raman_active": true, "kinetic_energy": "O 76%, S 18%"}, {"frequency_cm-1": 171, "symmetry": "A2", "relative_intensity": null, "raman_active": false, "kinetic_energy": "O 92%", "motion": "turns SO₄ groups"}, {"frequency_cm-1": 191, "symmetry": "E (⊥ c)", "relative_intensity": 2, "raman_active": true, "kinetic_energy": "O 90%", "motion": "turns SO₄ groups"}, {"frequency_cm-1": 195, "symmetry": "E (⊥ c)", "relative_intensity": 0, "raman_active": true, "kinetic_energy": "O 77%, S 21%", "motion": "shifts SO₄ groups"}, {"frequency_cm-1": 202, "symmetry": "A1 (∥ c)", "relative_intensity": 3, "raman_active": true, "kinetic_energy": "O 85%", "motion": "turns SO₄ groups"}, {"frequency_cm-1": 225, "symmetry": "A2", "relative_intensity": null, "raman_active": false, "kinetic_energy": "O 60%, S 21%, Zr 16%", "motion": "shifts SO₄ groups"}, {"frequency_cm-1": 247, "symmetry": "A2", "relative_intensity": null, "raman_active": false, "kinetic_energy": "Zr 46%, O 34%"}, {"frequency_cm-1": 247, "symmetry": "E (⊥ c)", "relative_intensity": 0, "raman_active": true, "kinetic_energy": "O 48%, Zr 41%"}, {"frequency_cm-1": 273, "symmetry": "E (⊥ c)", "relative_intensity": 1, "raman_active": true, "kinetic_energy": "O 62%, Zr 25%"}, {"frequency_cm-1": 285, "symmetry": "A1 (∥ c)", "relative_intensity": 13, "raman_active": true, "kinetic_energy": "O 66%, Zr 31%"}, {"frequency_cm-1": 294, "symmetry": "E (⊥ c)", "relative_intensity": 37, "raman_active": true, "kinetic_energy": "O 61%, Zr 32%"}, {"frequency_cm-1": 309, "symmetry": "A2", "relative_intensity": null, "raman_active": false, "kinetic_energy": "O 52%, Mg 31%"}, {"frequency_cm-1": 315, "symmetry": "E (⊥ c)", "relative_intensity": 4, "raman_active": true, "kinetic_energy": "Mg 78%", "motion": "stretches Mg–O"}, {"frequency_cm-1": 327, "symmetry": "A2", "relative_intensity": null, "raman_active": false, "kinetic_energy": "O 45%, Mg 39%"}, {"frequency_cm-1": 334, "symmetry": "A1 (∥ c)", "relative_intensity": 9, "raman_active": true, "kinetic_energy": "Mg 69%, O 30%", "motion": "stretches Mg–O"}, {"frequency_cm-1": 338, "symmetry": "E (⊥ c)", "relative_intensity": 7, "raman_active": true, "kinetic_energy": "Mg 65%, O 32%", "motion": "stretches Mg–O"}, {"frequency_cm-1": 417, "symmetry": "E (⊥ c)", "relative_intensity": 2, "raman_active": true, "kinetic_energy": "O 99%", "motion": "bends SO₄ groups"}, {"frequency_cm-1": 435, "symmetry": "E (⊥ c)", "relative_intensity": 0, "raman_active": true, "kinetic_energy": "O 97%", "motion": "bends SO₄ groups"}, {"frequency_cm-1": 439, "symmetry": "E (⊥ c)", "relative_intensity": 0, "raman_active": true, "kinetic_energy": "O 98%", "motion": "bends SO₄ groups"}, {"frequency_cm-1": 441, "symmetry": "A1 (∥ c)", "relative_intensity": 0, "raman_active": true, "kinetic_energy": "O 98%", "motion": "bends SO₄ groups"}, {"frequency_cm-1": 444, "symmetry": "A2", "relative_intensity": null, "raman_active": false, "kinetic_energy": "O 97%", "motion": "bends SO₄ groups"}, {"frequency_cm-1": 448, "symmetry": "A1 (∥ c)", "relative_intensity": 0, "raman_active": true, "kinetic_energy": "O 98%", "motion": "bends SO₄ groups"}, {"frequency_cm-1": 452, "symmetry": "A2", "relative_intensity": null, "raman_active": false, "kinetic_energy": "O 90%", "motion": "bends SO₄ groups"}, {"frequency_cm-1": 453, "symmetry": "E (⊥ c)", "relative_intensity": 0, "raman_active": true, "kinetic_energy": "O 97%", "motion": "bends SO₄ groups"}, {"frequency_cm-1": 576, "symmetry": "E (⊥ c)", "relative_intensity": 0, "raman_active": true, "kinetic_energy": "O 72%, S 27%", "motion": "bends SO₄ groups"}, {"frequency_cm-1": 589, "symmetry": "A1 (∥ c)", "relative_intensity": 0, "raman_active": true, "kinetic_energy": "O 67%, S 29%", "motion": "bends SO₄ groups"}, {"frequency_cm-1": 591, "symmetry": "A2", "relative_intensity": null, "raman_active": false, "kinetic_energy": "O 75%, S 25%", "motion": "bends SO₄ groups"}, {"frequency_cm-1": 595, "symmetry": "E (⊥ c)", "relative_intensity": 2, "raman_active": true, "kinetic_energy": "O 70%, S 26%", "motion": "bends SO₄ groups"}, {"frequency_cm-1": 613, "symmetry": "E (⊥ c)", "relative_intensity": 0, "raman_active": true, "kinetic_energy": "O 58%, S 42%", "motion": "bends SO₄ groups"}, {"frequency_cm-1": 625, "symmetry": "A2", "relative_intensity": null, "raman_active": false, "kinetic_energy": "O 62%, S 38%", "motion": "bends SO₄ groups"}, {"frequency_cm-1": 628, "symmetry": "A1 (∥ c)", "relative_intensity": 0, "raman_active": true, "kinetic_energy": "O 64%, S 31%", "motion": "bends SO₄ groups"}, {"frequency_cm-1": 629, "symmetry": "E (⊥ c)", "relative_intensity": 0, "raman_active": true, "kinetic_energy": "O 63%, S 32%", "motion": "bends SO₄ groups"}, {"frequency_cm-1": 652, "symmetry": "A1 (∥ c)", "relative_intensity": 3, "raman_active": true, "kinetic_energy": "O 67%, S 33%", "motion": "bends SO₄ groups"}, {"frequency_cm-1": 654, "symmetry": "E (⊥ c)", "relative_intensity": 0, "raman_active": true, "kinetic_energy": "O 68%, S 30%", "motion": "bends SO₄ groups"}, {"frequency_cm-1": 670, "symmetry": "E (⊥ c)", "relative_intensity": 0, "raman_active": true, "kinetic_energy": "O 70%, S 27%", "motion": "bends SO₄ groups"}, {"frequency_cm-1": 675, "symmetry": "A2", "relative_intensity": null, "raman_active": false, "kinetic_energy": "O 69%, S 26%", "motion": "bends SO₄ groups"}, {"frequency_cm-1": 952, "symmetry": "E (⊥ c)", "relative_intensity": 0, "raman_active": true, "kinetic_energy": "O 65%, S 35%", "motion": "stretches S–O antisymmetrically"}, {"frequency_cm-1": 956, "symmetry": "E (⊥ c)", "relative_intensity": 100, "raman_active": true, "kinetic_energy": "O 57%, S 42%", "motion": "stretches S–O antisymmetrically"}, {"frequency_cm-1": 960, "symmetry": "A1 (∥ c)", "relative_intensity": 51, "raman_active": true, "kinetic_energy": "O 58%, S 41%", "motion": "stretches S–O antisymmetrically"}, {"frequency_cm-1": 1023, "symmetry": "E (⊥ c)", "relative_intensity": 13, "raman_active": true, "kinetic_energy": "O 86%", "motion": "stretches S–O"}, {"frequency_cm-1": 1039, "symmetry": "A2", "relative_intensity": null, "raman_active": false, "kinetic_energy": "O 88%", "motion": "stretches S–O"}, {"frequency_cm-1": 1045, "symmetry": "E (⊥ c)", "relative_intensity": 3, "raman_active": true, "kinetic_energy": "O 88%", "motion": "stretches S–O"}, {"frequency_cm-1": 1091, "symmetry": "A1 (∥ c)", "relative_intensity": 0, "raman_active": true, "kinetic_energy": "O 98%", "motion": "stretches S–O symmetrically"}, {"frequency_cm-1": 1178, "symmetry": "E (⊥ c)", "relative_intensity": 0, "raman_active": true, "kinetic_energy": "O 74%, S 26%", "motion": "stretches S–O"}, {"frequency_cm-1": 1192, "symmetry": "A2", "relative_intensity": null, "raman_active": false, "kinetic_energy": "O 67%, S 33%", "motion": "stretches S–O antisymmetrically"}, {"frequency_cm-1": 1193, "symmetry": "E (⊥ c)", "relative_intensity": 20, "raman_active": true, "kinetic_energy": "O 71%, S 29%", "motion": "stretches S–O antisymmetrically"}, {"frequency_cm-1": 1203, "symmetry": "A2", "relative_intensity": null, "raman_active": false, "kinetic_energy": "O 69%, S 31%", "motion": "stretches S–O antisymmetrically"}, {"frequency_cm-1": 1263, "symmetry": "A1 (∥ c)", "relative_intensity": 16, "raman_active": true, "kinetic_energy": "O 64%, S 36%", "motion": "stretches S–O antisymmetrically"}, {"frequency_cm-1": 1268, "symmetry": "E (⊥ c)", "relative_intensity": 0, "raman_active": true, "kinetic_energy": "O 57%, S 43%", "motion": "stretches S–O antisymmetrically"}, {"frequency_cm-1": 1298, "symmetry": "E (⊥ c)", "relative_intensity": 30, "raman_active": true, "kinetic_energy": "O 57%, S 43%", "motion": "stretches S–O antisymmetrically"}, {"frequency_cm-1": 1302, "symmetry": "A1 (∥ c)", "relative_intensity": 7, "raman_active": true, "kinetic_energy": "O 58%, S 42%", "motion": "stretches S–O antisymmetrically"}, {"frequency_cm-1": 1378, "symmetry": "A2", "relative_intensity": null, "raman_active": false, "kinetic_energy": "O 58%, S 42%", "motion": "stretches S–O antisymmetrically"}]}, "ground_state": {"method": "r²SCAN", "program": "dft", "energy_above_hull_meV_per_atom": 0, "magnetic_order": "none"}, "notes_on_the_results": {"notes": ["The Born charges, as means over directions and each element's atoms, are 2.47 for Mg, 5.81 for Zr, 4.12 for S and −1.72 for O. A line's dipole needn't follow from the mean Born charges, since their principal values run from 3.22 to 5.44 for S and from −4.50 to −0.81 for O.", "The lowest vibration at Γ, at 26i cm⁻¹, is too near zero to tell whether the crystal would distort."]}, "run_times": {"this_property": ["r²SCAN DFPT Γ-point phonons, permittivity and Born charges with their ground state (34 atoms, 25 k-points, further k-points of its own for the field's response): 1.9 min on 16 vCPUs (AMD EPYC)."]}}